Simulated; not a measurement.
{"formula": "Cu2Ga2TeS3", "space_group": "C2", "property": "point defect", "of": {"defect": "V on Cu's site"}, "method": {"name": "r²SCAN supercell at one k-point, searched from several starting structures in PBEsol, corrected for its size, and set against HSE06's band edges", "program": "VASP 6.6.1, with our DFT code for the band edges and the permittivity, and pydefect 0.10.1 for the correction", "known_error": "Twenty-nine levels of Ti to Cu, nearly all in tetrahedral semiconductors, were 0.2 eV from measured ones on average, but both in gaps of over 3.5 eV were 0.8 too high; formation energies were 0.5 eV off for Schottky and Frenkel pairs, nearly all in halides, and a like calculation of neutral oxygen vacancies was 0.8 eV off."}, "notes": ["Charges from +4 to −2 were calculated, in a supercell of 48 atoms whose images lie 10.3 Å apart. There, at one mean-value k-point, away from Γ, VASP relaxed 42 defect structures with PBEsol, and then, with r²SCAN, the best at each charge that the defect held. A relaxation stops, often at its first step in the second functional, once it is predicted to gain under 4 meV more in the first or 8 meV in the second, and that gain is counted. One that runs out of steps may have up to 50 meV left. The size correction (after Kumagai and Oba) uses a static permittivity of 10.7 to 11.6 by axis.", "The remaining notes are on the crystal's structure and ground state.", "r²SCAN puts Cu's and Ag's filled d levels too high, so such a compound's gap is typically 0.6 to 1.1 eV too narrow, and can close."], "caution": "Some of these results are doubtful; see the notes after them.", "values": {"host_band_gap_eV": 1.77, "stable_charges": [2, 1, -1], "transition_levels": [{"charges": "+2/+1", "above_valence_band_eV": 0.27, "below_conduction_band_eV": 1.5}, {"charges": "+1/-1", "above_valence_band_eV": 1.44, "below_conduction_band_eV": 0.33}], "formation_energy_with_fermi_level_at_valence_band_top_eV": {"+2": 0.19, "+1": 0.47, "0": 2.16, "-1": 3.35, "-2": 5.7}, "formation_energy_with_fermi_level_in_mid_gap_eV": 1.35, "growth_for_these_energies": {"favours_the_defect": "most", "chemical_potentials_from_elements_at_0_K_eV": {"V": -1.42, "Cu": -0.01}, "in_equilibrium_with": ["the phases into which the crystal would decompose, in its place", "solid CuGaS₂ from the Materials Project", "solid CuGaTe₂ from the Materials Project", "solid Cu₅Ga (structure by analogy)", "solid GaTe from the Materials Project", "solid V₅S₆ (structure by analogy)"]}, "unpaired_electrons": {"+2": 2, "+1": 3, "-1": 3}, "capture_of_a_carrier": {"charge_before": -1, "captures": "hole", "zero_phonon_line_eV": 1.19, "relaxation_energy_eV": 0.29, "mean_phonon_energy_meV": 25, "huang_rhys_factor": null, "classical_barrier_to_nonradiative_capture_eV": 0.7, "emission_peak_if_radiative_eV": 0.9, "emission_width_at_300_K_eV": 0.3}}, "structure": {"cell": {"a": 12.141, "b": 5.484, "c": 5.513, "beta": 116.31}, "sites": [["Cu", "4c", 0.1382, 0, 0.8629], ["Ga", "4c", 0.1301, 0.5417, 0.3961], ["Te", "2a", 0, 0.2593, 0], ["S", "2b", 0, 0.78, 0.5], ["S", "4c", 0.25, 0.2769, 0.746]], "relaxed_in": "r²SCAN", "starting_structure": "a calculated one from the Open Quantum Materials Database"}, "ground_state": {"method": "r²SCAN", "program": "our DFT code", "energy_above_hull_meV_per_atom": 42, "magnetic_order": "none"}, "notes_on_the_results": {"notes": ["Aligned by the mean electrostatic potential, HSE06's valence-band top lies 0.63 eV below r²SCAN's, and its conduction-band bottom 0.17 eV above r²SCAN's, whose gap is 0.98 eV with the supercell's settings. These values leave out spin–orbit coupling, which narrows the ground state's gap by 0.02 eV. Unless it is said below, a deep level stays put while those edges move, so its depth changes by that edge's shift.", "The level (+1/−1) takes more than one electron at once (negative U), and there the charge 0 lies 0.25 eV higher.", "At a charge of +2, with two unpaired electrons and 83% of the atoms' spin on one V, it has 3 S at 2.35 Å and 1 Te at 2.65 Å, where Cu had 3 S at 2.31 Å and 1 Te at 2.56 Å. At a charge of +1, with three unpaired electrons and 90% of the atoms' spin on one V, it has 3 S at 2.39 to 2.45 Å and 1 Te at 2.74 Å, where Cu had 3 S at 2.31 Å and 1 Te at 2.56 Å, and lies 0.3 Å off the site. At a charge of −1, with three unpaired electrons and 90% of the atoms' spin on one V, it has 3 S at 2.39 to 2.51 Å, 1 Ga at 2.58 Å and 1 Te at 2.76 Å, where Cu had 3 S at 2.31 Å and 1 Te at 2.56 Å, and lies 0.4 Å off the site, and one Ga atom has moved 0.8 Å towards the defect's site.", "These energies put the crystal 42 meV per atom above its competing phases of other formulas, so it is taken as level with them, which narrows the chemical potentials' range or fixes them.", "At a charge of −1 the defect can capture a hole from the valence-band top, which frees 1.19 eV. The atoms then move, by 12.0 amu^½ Å in mass-weighted distance, and give 0.29 eV to phonons, so the emission peaks at 0.90 eV. Of that relaxation, 0.04 eV is the correction for the cell's size, mostly for the ions' polarisation beyond it. The motion and its forces are only those within the cell. By the forces that set off that motion, the phonons' mean energy is 25 meV, and so the Huang–Rhys factor is 11. That makes the band 0.20 eV wide at half its height in the cold, and 0.30 eV at 300 K. The two states' parabolas cross 0.70 eV up, which is the classical barrier to capture without light. Any error in HSE06's gap passes into these energies. This capture is at the level (0/−1), 1.19 eV above the valence-band top and 0.58 eV below the conduction-band bottom. That isn't among the levels above, since the state at a charge of 0 misses being stable by 0.25 eV where it comes nearest. In that state, with four unpaired electrons and 84% of the atoms' spin on one V, it has 3 S at 2.37 to 2.47 Å and 1 Te at 2.73 Å, where Cu had 3 S at 2.31 Å and 1 Te at 2.56 Å, and lies 0.3 Å off the site. Stiff modes rule the phonons' mean energy, and far softer ones the atoms' motion, so that Huang–Rhys factor can't be trusted. This isn't the light of a transition within V's own d or f shells, which wasn't calculated. In our tests in GaN, this method's emission peaks were 0.15 to 0.9 eV too low.", "Where V has a partly filled d or f shell, its levels are less sure, since r²SCAN misplaces such a shell. That near the valence-band top, and at so high a charge, (+2/+1) may not lie in the gap at all, given the error of the correction for the cell's size.", "These numbers aren't settled, and are only for information. With the Fermi level at the valence-band top, the formation energy came out at 2.87 eV at a charge of +4.", "The level (+2/+1) lies inside r²SCAN's own valence band, and would leave the gap if it moved with that edge to HSE06's. Only the nearest neighbours are listed, so longer bonds may be left out."]}, "run_times": {"this_property": ["Our DFT code, r²SCAN single point (8 atoms, 60 k-points): 8 s on 4 vCPUs (AMD EPYC).", "Our DFT code, HSE06 single point with band energies (8 atoms, 5×5×5 k-mesh, bands at 3 k-points): 2.5 min on 16 vCPUs (AMD EPYC).", "Our DFT code, r²SCAN single point with band energies (8 atoms, 128 k-points, bands at 4 k-points): 13 s on 4 vCPUs (AMD EPYC).", "Our DFT code, r²SCAN DFPT Γ-point phonons, permittivity and Born charges with their ground state (8 atoms, 128 k-points, 432-point k-mesh for the density and further k-points of its own for the field's response): 2.4 min on 16 vCPUs (AMD EPYC).", "pydefect, finite-size charge corrections, 43 runs: 2 to 3 s each on 4 vCPUs (AMD EPYC), summing to 96 s.", "Its runs, timed or not, include those on the perfect crystal, and any on an element, but not those behind its hull of competing phases."]}}